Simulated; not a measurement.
{"formula": "CeCo12B6", "space_group": "R-3m", "property": "orbital make-up of the electronic states", "method": {"name": "r²SCAN, with Löwdin's projections of the states", "program": "our DFT code", "known_error": "In our tests on 61 crystals, our DFT code and VASP agreed within 0.05 eV on a centre and 1 point on a share nine times in ten, but another choice of orbitals often changes a share by 10 to 60% of itself, and typically moves a centre by 0.1 eV, or by 0.3 for an early metal's d and 0.7 for a metal's p."}, "notes": ["Our DFT code projects the states on free atoms' orbitals, made orthogonal by Löwdin's method, and our own script averages over energy, so counts and shares are approximate.", "A shell's centre is the mean energy of the middle 80% of its filled states, over all its element's atoms, and its marks are the means around their 10% and 90% points. Its count includes its share of the bonds, so a formally empty shell has one too.", "Energies are from the Fermi level, and states are counted down to −12 eV, or −17 for Ce 5d and B 2p. A shell may have gaps between its marks, so its centre is a mean and needn't be a level. Weight in a distant band can pull a mark far out, and the centre too.", "Densities of states are of both spins, and are converged to about 5%, except beside narrow peaks and in dips. Those at the Fermi level are averaged over about 0.1 eV, so beside a steep edge they take in its tail.", "The rest of the states lies in shells that aren't named, such as most elements' outer s, or in no orbital, as between the atoms. Most metals' empty p shells aren't projected on, so their neighbours' counts and shares take in part of that weight.", "The d shell of Ce is wide enough to take in part of the neighbours' states, so its weight in the filled states and at the Fermi level can be too high.", "These states are calculated without spin–orbit coupling, which would split Ce 4f.", "The remaining notes are on the crystal's structure and ground state.", "r²SCAN leaves the 4f electron of trivalent Ce at the Fermi level, which can make an insulator a metal. A partly filled 4f shell has several states in r²SCAN, and a calculation can end in one that is up to 0.1 eV per atom above the lowest.", "r²SCAN can give a metal moments that are too large, or that the real one lacks, and can choose the wrong order."], "values": {"filled_shells": {"Ce 5d": {"electrons_per_atom": 2.3, "centre_eV": -3.06, "lower_mark_eV": -7.6, "upper_mark_eV": -0.7}, "Ce 4f": {"electrons_per_atom": 1.1, "centre_eV": -0.66, "lower_mark_eV": -2.6, "upper_mark_eV": -0.1}, "Co 3d": {"electrons_per_atom": 7.8, "centre_eV": -2.34, "lower_mark_eV": -4.8, "upper_mark_eV": -0.6}, "B 2p": {"electrons_per_atom": 2.7, "centre_eV": -4.36, "lower_mark_eV": -6.8, "upper_mark_eV": -1.9}}, "states_at_the_fermi_level_per_eV_per_atom": 0.47, "mean_states_per_eV_per_atom_in_ranges_from_the_fermi_level": {"−1.5 to 0 eV": 1.22, "−0.3 to 0 eV": 0.78, "0 to 0.3 eV": 0.45, "0 to 1.5 eV": 1.03}, "shares_at_the_fermi_level_percent": {"Co 3d": 68, "Ce 4f": 11, "B 2p": 10, "Ce 5d": 3, "the rest": 7}, "states_at_the_fermi_level_per_eV_per_atom_of_its_element": {"Ce 5d": 0.27, "Ce 4f": 1.02, "Co 3d": 0.51, "B 2p": 0.15}}, "structure": {"cell": {"a": 9.389, "c": 7.341}, "sites": [["Ce", "3a", 0, 0, 0], ["Co", "18g", 0.366, 0, 0.5], ["Co", "18h", 0.0908, 0.9092, 0.3667], ["B", "18h", 0.1478, 0.8522, 0.6226]], "relaxed_in": "r²SCAN", "starting_structure": "a calculated one from the Materials Project"}, "ground_state": {"method": "r²SCAN", "program": "our DFT code", "energy_above_hull_meV_per_atom": 0, "magnetic_order": "ferrimagnetic"}, "notes_on_the_results": {"notes": ["Within 1.5 eV of the Fermi level the density of states, per eV and atom and averaged over about 0.1 eV, is highest (1.52) at the lower end of that range. Within 1.5 eV of the Fermi level it is lowest (0.42) at +0.10 eV."]}, "run_times": {"this_property": ["Our DFT code, r²SCAN single point with density of states (19 atoms, 7×7×7 k-mesh, 12×12×12 k-mesh for the density of states, spin-polarised): 2.2 min on 16 vCPUs (AMD EPYC)."]}}